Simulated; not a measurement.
{"formula": "Rb2PaBr2Cl4", "space_group": "I4/mmm", "property": "magnetic ground state among collinear orders", "method": {"name": "r²SCAN+rVV10", "program": "dft", "known_error": "On compounds of Ce, Yb and the actinides in our tests, it told rightly whether a magnet has a net moment or is an antiferromagnet in 29 of 41, and gave moments to 30 of 43 that have no magnetic order. Its competing phases and elements may have used any of our builds. Put on one zero, their energies agreed within 0.13 meV per atom in nine of ten, but about one magnetic run in fifty ended in another state."}, "notes": ["The moments are spins alone, and a site's is that within a sphere whose radius is about 0.4 of its atom's shortest bond.", "The values with spin–orbit coupling rest on a further run, with no atom moved and the spins started along c. All the others leave it out.", "Few compounds of Pa have been made, so a missing competing phase is likelier than usual.", "A partly filled 5f shell has several states in r²SCAN, and a calculation can end in one that is up to 0.1 eV per atom above the lowest, with another gap and another ranking of the magnetic orders.", "The moments on protactinium are the spins alone, without the orbital moment, which opposes the spin and is usually as large or larger. The real moments on protactinium, and their order, may be quite different, or they may vanish.", "r²SCAN puts the filled 5f levels of protactinium too high and the empty ones too low, so the real gap may be much wider than r²SCAN's, as it was by 1.5 to 2 eV in our tests of three dioxides.", "With spin–orbit coupling a gap in r²SCAN+rVV10 is usually too narrow, so it needn't be nearer the real one than the gap without."], "caution": "Some of these results are doubtful; see the notes after them.", "structure": {"cell": {"a": 7.378, "c": 10.771}, "sites": [["Rb", "4d", 0, 0.5, 0.25], ["Pa", "2a", 0, 0, 0], ["Br", "4e", 0, 0, 0.2602], ["Cl", "8h", 0.2516, 0.2516, 0]], "relaxed_in": "r²SCAN+rVV10", "starting_structure": "a calculated one from the Alexandria database"}, "values": {"magnetic_order": "ferromagnetic", "kind_of_order_is_decided_in_this_method": false, "net_moment_μB_per_formula_unit": 1.0, "magnetisation_T": 0.04, "site_moments_μB": {"Pa": 0.91}, "with_spin_orbit": {"sizes_of_spin_moments_μB": {"Pa": 0.85}, "net_spin_moment_μB_per_formula_unit": 0.94}, "without_it_on_the_same_k_points": {"sizes_of_spin_moments_μB": {"Pa": 0.91}, "net_spin_moment_μB_per_formula_unit": 1.0}, "list_of_orders": [{"order": "spins opposed in none of the Pa–Pa pairs at 7.38 Å and all at 7.50 Å", "energy_meV_per_magnetic_atom": -0.2}, {"order": "spins opposed in all of the Pa–Pa pairs at 7.38 Å and half at 7.50 Å", "energy_meV_per_magnetic_atom": -0.1}, {"order": "spins opposed in half of the Pa–Pa pairs at 7.38 Å and half at 7.50 Å", "energy_meV_per_magnetic_atom": -0.1}, {"order": "parallel spins", "energy_meV_per_magnetic_atom": 0}]}, "ground_state": {"method": "r²SCAN+rVV10", "program": "dft", "energy_above_hull_meV_per_atom": 10}, "notes_on_the_results": {"notes": ["By their coarse meshes of k-points, the list's energies can be several meV off.", "The magnetic order is undecided, since the lowest states are too close to rank with confidence. One of them has opposed spins and no net moment, and the values are for another. The spins lie 7.4 Å or more apart and hardly couple, so they would be paramagnetic at all but the lowest temperatures.", "No state is clearly lower than this one, of those found from five collinear starts. The list's distances and energies, per Pa, are from rougher runs with fewer k-points, on the structure relaxed from parallel spins. With the full k-points, and relaxed only where that promised a gain, the best other state lies 0.2 meV per Pa lower. That is so slight that parallel spins are shown by convention. The gap depends on the order: in r²SCAN+rVV10 and on the same k-points, another state, with opposed spins and no net moment, has a gap that is 0.08 eV wider. The list leaves out the state without moments, which lies at +592."]}}